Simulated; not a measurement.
{"material": "amorphous SiO₂/largely crystalline HfO₂ with an oxide layer of 75% Sn and 25% Sr", "family": "dipole layers between amorphous silica and largely crystalline hafnia", "design": {"dopant": "Sr", "codopant": "Sn", "share": 75}, "added_cations_1e14_per_cm2": {"Sn": 5.44, "Sr": 1.81}, "method": "Learned potentials made this structure. NEP89 quenched the two films, and PET-MAD relaxed them, and then, with every mass set to 25 u, melted the middle of the stack at 5000 K, held it at 3200 K for 4.5 ps, cooled it to 1400 K in 9 ps and then to 100 K, and relaxed it. r²SCAN at 500 eV (PAW, Γ point, dipole correction) then relaxed it for up to 12 steps, towards 0.12 eV/Å. Atoms tagged 0 stayed where the potentials put them, and those tagged 2 moved as one body. The undoped stacks' and crystalline oxides' values were calculated beforehand in the DFT code, with the same PAW files. A threshold shift is the vacuum step of a blank, which is the same stack with a layer of HfO₂, less this stack's.", "check_against_measurements": "This method missed its check: for six elements, differences between mean shifts were 0.32 V off, where 0.25 was allowed and predicting no change gives 0.44. That supports a large change's direction, and not its size. The other quantities are unchecked. No measured shift was compared for Sn. Measured with Sr alone, in other stacks: the most negative of five caps of unknown dose (Kirsch et al., Applied Physics Letters, 2008), whose shifts were 0.25 to 0.6 V in size (Sivasubramani et al., VLSI Symposium 2007).", "limits": "There is no silicon channel, gate metal or fixed charge, and the layer was put at the interface by hand. The potentials have no explicit long-range electrostatics. PET-MAD's energies favour large dipoles more than r²SCAN's do, so it probably exaggerates differences between layers. The slab's free faces can set its gap. The melt's height is fixed by an assumed volume for each oxide, which the added thickness mostly repeats.", "note": "This is one small glass. Its step scatters from glass to glass by 0.6 to 1.2 V, depending on the layer, so only the mean of many is a prediction. A state's shares are as the DFT code divides it among the atoms, and another division would give other shares.", "zero_of_the_shifts": "The blank only adds HfO₂ to HfO₂, which should shift nothing, yet its vacuum step lies 0.26 ± 0.05 V from that of the stack with no layer, for an unknown cause. So the zero of these shifts is unsure by about that much, and those from the blank were mostly more negative than the measured ones.", "threshold_shift_of_all_cells_V": {"mean": -0.288, "standard_error": 0.073, "cells": 123, "mean_from_the_stack_with_no_layer": -0.022}, "r2SCAN": {"vacuum_step_hafnia_less_silica_eV": -2.281, "slab_gap_eV": 2.006, "highest_filled_state_shares": {"Si": 0.04, "O": 0.94, "Hf": 0.0, "Sn": 0.0, "Sr": 0.01}, "lowest_empty_state_shares": {"Si": 0.01, "O": 0.61, "Hf": 0.06, "Sn": 0.31, "Sr": 0.01}, "threshold_shift_V": 1.04, "largest_force_left_eV_per_angstrom": 0.7, "dopants": {"Sn": {"effective_coordination_number": 4.96, "oxygen_bond_angstrom": 2.031, "share_of_its_oxygens_on_Si": 0.36, "share_of_its_oxygens_on_Hf": 0.56}, "Sr": {"effective_coordination_number": 5.15, "oxygen_bond_angstrom": 2.504, "share_of_its_oxygens_on_Si": 0.7, "share_of_its_oxygens_on_Hf": 0.1}}, "Si_O_Si_bridges": 41, "oxygens_on_one_Si": 14, "O_O_bonds": 0}, "structure_from_the_learned_potentials": {"cell_angstrom": [10.5, 10.5, 29.0], "elements": "Si Si O O O O Si Si O Si Si Si O O Si O O O O O Si Si Si O Si Si O O Si Si O Si O O O O O Si Si O O O O O O O O O O O Si O Si O O O Si O O O Si O O O O O O O O Si Si O O O O O Hf Hf Hf O O O Hf O O O O O Hf O Hf O Hf O O O O Hf O O Hf O Hf Hf Hf O O Hf Hf O Hf O O O O O Hf O O O O O Hf Hf Hf O Hf O Hf O O O O O O Hf O O O O O Hf O Hf O O O O O O Sn O Sr O O O O Sn O Sn Sn Sn O O Sr Sn", "tags": "1110111010001000001010101001111100010000111001100100101001011110011001011121111112121222212121211222122211121122221211122121211222111122222211211111111111111111111111", "positions_angstrom": [[0.67, 1.284, 13.544], [8.208, 0.934, 9.064], [2.304, 5.816, 9.517], [2.651, 1.291, 7.117], [4.198, 6.573, 12.502], [7.094, 6.132, 11.28], [3.286, 7.875, 12.162], [8.625, 1.405, 6.008], [10.394, 6.9, 14.111], [2.862, 2.906, 7.048], [1.826, 6.92, 8.401], [10.411, 3.842, 5.958], [5.588, 8.04, 15.076], [6.499, 3.457, 7.281], [7.624, 4.631, 7.325], [4.256, 3.054, 6.126], [7.015, 5.874, 6.501], [8.949, 10.359, 5.585], [3.742, 9.115, 13.157], [7.37, 8.236, 5.46], [6.98, 2.162, 11.346], [3.783, 0.12, 7.155], [3.424, 4.636, 9.736], [3.461, 9.398, 6.124], [9.156, 0.224, 11.636], [7.291, 8.768, 8.666], [8.755, 1.414, 7.651], [2.532, 4.182, 13.749], [0.308, 6.735, 12.565], [6.702, 4.962, 10.233], [9.41, 0.424, 10.042], [7.978, 7.644, 11.553], [2.096, 7.242, 5.254], [6.136, 8.044, 7.776], [7.091, 1.838, 5.522], [8.54, 8.328, 18.303], [9.135, 4.276, 6.871], [0.604, 6.722, 5.742], [6.324, 7.329, 6.312], [3.176, 3.6, 8.506], [2.108, 0.073, 10.554], [8.28, 1.524, 12.178], [6.72, 3.759, 11.365], [7.843, 4.937, 8.889], [9.776, 2.42, 5.376], [7.597, 8.044, 10.014], [1.55, 8.368, 9.068], [1.421, 3.504, 6.541], [3.222, 7.095, 7.577], [10.442, 0.191, 12.613], [3.409, 7.758, 6.099], [8.639, 8.682, 7.707], [6.217, 4.315, 15.976], [4.869, 7.239, 5.59], [3.615, 8.382, 10.67], [10.0, 7.893, 5.477], [8.78, 8.806, 6.058], [5.773, 1.285, 11.891], [7.026, 10.352, 8.914], [7.154, 7.736, 13.017], [1.736, 4.021, 12.365], [7.107, 3.139, 16.64], [2.848, 3.878, 11.13], [5.224, 0.85, 6.93], [3.758, 9.966, 8.616], [1.021, 2.551, 12.556], [5.039, 4.986, 9.803], [0.204, 5.249, 5.121], [0.657, 6.54, 7.359], [2.688, 9.381, 9.726], [5.748, 2.313, 6.409], [7.427, 2.126, 9.778], [9.01, 6.372, 19.875], [2.948, 8.287, 16.263], [8.007, 2.606, 23.873], [6.071, 5.591, 17.04], [7.607, 6.412, 18.275], [1.867, 5.967, 18.426], [5.029, 7.967, 19.776], [10.266, 1.612, 14.875], [0.486, 9.232, 16.058], [2.757, 6.11, 23.867], [9.982, 8.146, 19.817], [10.449, 2.608, 23.816], [1.232, 2.361, 20.174], [8.009, 6.104, 23.868], [2.75, 9.609, 23.871], [10.402, 7.861, 21.859], [9.153, 7.858, 23.446], [9.547, 7.139, 11.652], [6.566, 9.605, 22.346], [9.082, 2.561, 19.926], [9.154, 0.855, 23.448], [3.536, 7.184, 18.573], [7.68, 4.352, 22.056], [1.454, 5.887, 16.355], [3.709, 9.695, 19.378], [3.901, 0.857, 23.446], [5.153, 0.856, 21.861], [7.682, 0.853, 22.06], [1.934, 2.76, 18.291], [5.153, 7.855, 21.859], [3.901, 7.858, 23.443], [3.903, 4.358, 23.448], [10.168, 0.845, 19.8], [4.804, 0.572, 14.987], [2.389, 2.58, 16.3], [1.317, 6.11, 22.34], [4.654, 7.204, 16.545], [6.306, 6.481, 20.007], [6.567, 6.104, 22.345], [7.681, 7.857, 22.058], [5.153, 4.356, 21.863], [10.404, 0.857, 21.86], [8.923, 6.325, 16.739], [10.45, 6.11, 23.813], [2.808, 4.478, 15.638], [6.004, 8.156, 17.887], [8.033, 4.463, 18.749], [2.431, 7.861, 22.052], [2.432, 0.86, 22.055], [3.057, 0.128, 16.834], [6.566, 2.603, 22.346], [7.514, 2.568, 18.547], [1.314, 9.61, 22.341], [8.708, 0.874, 18.045], [4.953, 0.806, 19.803], [10.445, 9.61, 23.816], [1.318, 2.609, 22.343], [2.756, 2.609, 23.872], [3.054, 4.471, 17.924], [9.037, 9.81, 20.25], [1.054, 6.02, 20.24], [6.301, 2.343, 20.107], [5.192, 9.605, 23.814], [9.154, 4.354, 23.444], [5.198, 2.605, 23.82], [5.199, 6.109, 23.819], [8.002, 9.606, 23.879], [2.432, 4.359, 22.056], [0.505, 4.257, 18.341], [9.793, 4.512, 19.887], [10.404, 4.355, 21.858], [2.117, 9.418, 18.124], [8.313, 9.396, 11.926], [0.777, 7.769, 18.156], [0.769, 0.765, 17.957], [3.789, 1.973, 18.623], [4.757, 3.5, 15.888], [8.045, 10.032, 15.912], [7.296, 9.762, 17.773], [6.625, 4.887, 14.518], [6.651, 10.066, 13.663], [4.159, 5.862, 15.2], [6.221, 9.66, 20.101], [0.657, 5.18, 12.164], [5.974, 0.831, 17.891], [5.788, 6.477, 13.656], [1.696, 7.572, 12.338], [10.468, 7.248, 16.015], [9.858, 0.352, 16.315], [4.352, 1.656, 16.593], [2.101, 0.678, 13.997], [1.101, 9.6, 20.036], [3.447, 1.307, 11.876], [3.194, 9.804, 14.934]]}, "structure_after_r2SCAN": {"cell_angstrom": [10.5, 10.5, 29.0], "elements": "Si Si O O O O Si Si O Si Si Si O O Si O O O O O Si Si Si O Si Si O O Si Si O Si O O O O O Si Si O O O O O O O O O O O Si O Si O O O Si O O O Si O O O O O O O O Si Si O O O O O Hf Hf Hf O O O Hf O O O O O Hf O Hf O Hf O O O O Hf O O Hf O Hf Hf Hf O O Hf Hf O Hf O O O O O Hf O O O O O Hf Hf Hf O Hf O Hf O O O O O O Hf O O O O O Hf O Hf O O O O O O Sn O Sr O O O O Sn O Sn Sn Sn O O Sr Sn", "tags": "1110111010001000001010101001111100010000111001100100101001011110011001011121111112121222212121211222122211121122221211122121211222111122222211211111111111111111111111", "positions_angstrom": [[0.805, 1.544, 13.503], [8.186, 0.972, 9.05], [2.307, 5.822, 9.505], [2.651, 1.291, 7.117], [4.409, 6.75, 12.474], [7.003, 6.143, 11.281], [3.451, 8.016, 12.18], [8.625, 1.405, 6.008], [10.406, 6.941, 13.931], [2.862, 2.906, 7.048], [1.826, 6.92, 8.401], [10.411, 3.842, 5.958], [5.945, 8.073, 14.667], [6.499, 3.457, 7.281], [7.624, 4.631, 7.325], [4.256, 3.054, 6.126], [7.015, 5.874, 6.501], [8.949, 10.359, 5.585], [3.784, 9.305, 13.145], [7.37, 8.236, 5.46], [7.006, 2.218, 11.339], [3.783, 0.12, 7.155], [3.46, 4.683, 9.671], [3.461, 9.398, 6.124], [9.347, 0.553, 11.571], [7.291, 8.768, 8.666], [8.755, 1.414, 7.651], [2.568, 4.439, 13.661], [0.479, 6.854, 12.432], [6.666, 4.982, 10.19], [9.503, 0.664, 9.97], [8.377, 8.085, 11.484], [2.096, 7.242, 5.254], [6.136, 8.044, 7.776], [7.091, 1.838, 5.522], [8.736, 8.609, 18.254], [9.135, 4.276, 6.871], [0.604, 6.722, 5.742], [6.324, 7.329, 6.312], [3.176, 3.6, 8.506], [2.06, 0.09, 10.529], [8.415, 1.788, 12.121], [6.614, 3.781, 11.324], [7.843, 4.937, 8.889], [9.776, 2.42, 5.376], [7.659, 8.077, 10.036], [1.563, 8.358, 9.093], [1.421, 3.504, 6.541], [3.222, 7.095, 7.577], [10.574, 0.43, 12.596], [3.409, 7.758, 6.099], [8.639, 8.682, 7.707], [6.409, 4.543, 15.81], [4.869, 7.239, 5.59], [3.694, 8.488, 10.663], [10.0, 7.893, 5.477], [8.78, 8.806, 6.058], [5.898, 1.259, 11.947], [7.026, 10.352, 8.914], [7.636, 7.86, 12.909], [1.836, 4.188, 12.266], [7.354, 3.418, 16.488], [2.986, 3.959, 11.101], [5.224, 0.85, 6.93], [3.758, 9.966, 8.616], [1.087, 2.752, 12.45], [5.059, 5.053, 9.677], [0.204, 5.249, 5.121], [0.657, 6.54, 7.359], [2.683, 9.402, 9.723], [5.748, 2.313, 6.409], [7.348, 2.132, 9.754], [9.234, 6.671, 19.766], [3.298, 8.528, 16.183], [8.299, 2.956, 23.726], [6.341, 5.851, 16.852], [7.838, 6.699, 18.129], [2.06, 6.309, 18.247], [5.293, 8.285, 19.621], [10.425, 1.861, 14.837], [0.72, 9.467, 15.576], [3.049, 6.46, 23.719], [10.235, 8.426, 19.68], [10.741, 2.958, 23.669], [1.478, 2.691, 20.041], [8.301, 6.454, 23.721], [3.043, 9.959, 23.723], [10.695, 8.211, 21.712], [9.446, 8.207, 23.298], [9.848, 7.416, 11.405], [6.859, 9.955, 22.198], [9.326, 2.883, 19.798], [9.447, 1.204, 23.301], [3.595, 7.666, 18.613], [7.972, 4.702, 21.909], [1.634, 6.194, 16.189], [4.02, 10.046, 19.449], [4.193, 1.207, 23.299], [5.445, 1.206, 21.714], [7.974, 1.203, 21.912], [2.17, 3.088, 18.165], [5.446, 8.205, 21.712], [4.193, 8.208, 23.296], [4.195, 4.708, 23.3], [10.401, 1.163, 19.66], [4.924, 0.662, 14.971], [2.595, 2.824, 16.207], [1.61, 6.46, 22.192], [5.045, 7.476, 16.181], [6.544, 6.789, 19.866], [6.859, 6.454, 22.197], [7.973, 8.207, 21.91], [5.445, 4.706, 21.716], [10.696, 1.207, 21.713], [9.148, 6.671, 16.606], [10.742, 6.459, 23.666], [2.979, 4.739, 15.522], [6.204, 8.447, 17.716], [8.312, 4.773, 18.582], [2.723, 8.211, 21.904], [2.724, 1.21, 21.907], [3.186, 0.382, 16.842], [6.858, 2.953, 22.199], [7.762, 2.894, 18.39], [1.607, 9.96, 22.193], [8.883, 1.161, 17.976], [5.221, 1.186, 19.672], [10.737, 9.96, 23.668], [1.61, 2.959, 22.195], [3.048, 2.959, 23.724], [3.257, 4.806, 17.811], [9.327, 10.112, 20.148], [1.279, 6.394, 20.083], [6.571, 2.707, 19.97], [5.484, 9.955, 23.666], [9.446, 4.704, 23.296], [5.49, 2.955, 23.672], [5.492, 6.459, 23.672], [8.294, 9.956, 23.731], [2.724, 4.709, 21.909], [0.731, 4.587, 18.201], [10.035, 4.826, 19.752], [10.696, 4.705, 21.71], [2.545, 9.547, 18.175], [8.512, 9.704, 11.8], [0.961, 8.137, 17.959], [0.906, 1.033, 17.811], [4.018, 2.304, 18.529], [4.958, 3.704, 15.786], [8.298, 10.212, 15.913], [7.512, 10.073, 17.799], [6.801, 5.02, 14.319], [6.829, 10.174, 13.698], [4.328, 6.031, 15.142], [6.548, 10.014, 19.88], [0.752, 5.32, 11.954], [6.169, 1.149, 17.753], [6.242, 6.498, 13.127], [1.884, 7.646, 12.396], [10.663, 7.515, 15.764], [10.111, 0.535, 16.242], [4.525, 1.873, 16.486], [2.274, 0.999, 13.905], [1.386, 9.898, 19.928], [3.546, 1.357, 11.693], [3.192, 10.052, 14.891]]}, "run_times": ["melt and quench of 2 cells with the learned potential PET-MAD, 64 runs (166 atoms): 2,169 to 5,450 s each on 4 vCPUs (AMD EPYC, Intel Xeon).", "r²SCAN relaxation, 127 runs (166 atoms): 110 to 1,096 s each on 16 vCPUs (AMD EPYC, Intel Xeon).", "HSE06 single point, 4 runs (166 atoms): 696 to 1,161 s each on 16 vCPUs (Intel Xeon)."]}